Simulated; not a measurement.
{"formula": "K2U(PO4)2", "space_group": "P-3", "property": "magnetic ground state among collinear orders", "method": {"name": "r²SCAN+U (U = 1 eV on uranium)", "program": "dft", "known_error": "On oxides and halides of Ce and uranium we have tested it on only two measured magnets, which are too few to give its error."}, "notes": ["The moments are spins alone, and a site's is that within a sphere whose radius is about 0.4 of its atom's shortest bond.", "The values with spin–orbit coupling rest on a further run, with no atom moved and the spins started along c. All the others leave it out. A small change in an actinide's spin doesn't show that the coupling matters little.", "The moments on uranium are the spins alone, without the orbital moment, which opposes the spin and is usually as large or larger. The real moments on uranium, and their order, may be quite different, or they may vanish.", "In our tests on UO₂, CeO₂ and CeF₃, the gap in r²SCAN+U was about 1 to 3 eV too narrow (against the measured gaps in Chen and Kaltsoyannis, J. Phys. Chem. C 126, 11426, 2022; Lukens et al., Chemical Science, 2023; and Itoh et al., Journal of Luminescence, 2009).", "With spin–orbit coupling a gap in r²SCAN+U is usually too narrow, so it needn't be nearer the real one than the gap without."], "caution": "Some of these results are doubtful; see the notes after them.", "structure": {"cell": {"a": 5.21, "c": 9.422}, "sites": [["K", "2d", "1/3", "2/3", 0.3567], ["U", "1a", 0, 0, 0], ["P", "2d", "1/3", "2/3", 0.7952], ["O", "2d", "1/3", "2/3", 0.6349], ["O", "6g", 0.0702, 0.3748, 0.8537]], "relaxed_in": "r²SCAN+U (U = 1 eV on uranium)", "starting_structure": "a guess, made by putting other elements into another crystal's structure, and relaxing or resizing it with learned potentials"}, "values": {"magnetic_order": "ferromagnetic", "kind_of_order_is_decided_in_this_method": false, "net_moment_μB_per_formula_unit": 2.0, "magnetisation_T": 0.11, "site_moments_μB": {"U": 1.71}, "with_spin_orbit": {"sizes_of_spin_moments_μB": {"U": 1.61}, "net_spin_moment_μB_per_formula_unit": 1.9}, "without_it_on_the_same_k_points": {"sizes_of_spin_moments_μB": {"U": 1.71}, "net_spin_moment_μB_per_formula_unit": 2.0}, "list_of_orders": [{"order": "spins opposed in none of the U–U pairs at 5.21 Å and all at 9.42 Å", "energy_meV_per_magnetic_atom": 0.0}, {"order": "parallel spins", "energy_meV_per_magnetic_atom": 0}, {"order": "spins opposed in 2/3 of the U–U pairs at 5.21 Å and none at 9.42 Å", "energy_meV_per_magnetic_atom": 0.3}, {"order": "spins opposed in 2/3 of the U–U pairs at 5.21 Å and all at 9.42 Å", "energy_meV_per_magnetic_atom": 0.3}]}, "ground_state": {"method": "r²SCAN+U", "program": "dft", "energy_above_hull_meV_per_atom": 0}, "notes_on_the_results": {"notes": ["By their coarse meshes of k-points, the list's energies can be several meV off.", "The lowest orders that were compared lie within 1 meV per magnetic atom of each other, so in this method the crystal would order only below about 10 K, if at all, unless other pairs of spins couple more strongly.", "The magnetic order is undecided, since the lowest states are too close to rank with confidence. One of them has opposed spins and no net moment, and the values are for another.", "This is the lowest state found from five collinear starts. The list's distances and energies, per U, are from rougher runs with fewer k-points, on the structure relaxed from parallel spins. With the full k-points, and relaxed only where that promised a gain, the best other state lies within 0.1 meV per U of it. The list leaves out the state without moments, which lies at +1067.", "The electrons with a U may settle in several states, and this is the lowest that a search found in this cell."]}}